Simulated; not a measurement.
{"formula": "La2BiF11", "space_group": "Ibam", "property": "band gap", "method": {"name": "HSE06, without phonons or spin–orbit coupling, but for the values that name the coupling", "program": "dft", "known_error": "In our tests on 150 semiconductors to which it gave 1 to 4 eV, HSE06 missed the measured gap by 0.3 eV on average, and was up to about 1 eV too narrow in ionic ones."}, "notes": ["The change that spin–orbit coupling makes to the gap is from HSE06 made self-consistent with it."], "structure": {"cell": {"a": 8.489, "b": 10.727, "c": 10.908}, "sites": [["La", "8j", 0.1418, 0.3175, 0], ["Bi", "4a", 0, 0, 0.25], ["F", "4d", 0.5, 0, 0], ["F", "8j", 0.1257, 0.7168, 0], ["F", "16k", 0.0857, 0.1558, 0.1514], ["F", "16k", 0.1909, 0.062, 0.3566]], "relaxed_in": "r²SCAN", "starting_structure": "a calculated one from the Alexandria database"}, "values": {"band_gap_eV": 3.41, "gap_type": "direct", "valence_top_at": "Γ", "conduction_bottom_at": "Γ", "least_direct_gap_eV": 3.41, "band_gap_with_spin_orbit_eV": 3.44, "least_direct_gap_with_spin_orbit_eV": 3.44}, "ground_state": {"method": "r²SCAN", "program": "dft", "energy_above_hull_meV_per_atom": 93, "band_gap_eV": 2.21, "band_gap_with_spin_orbit_eV": 2.25, "magnetic_order": "none"}, "run_times": {"this_property": ["HSE06 single point with band energies (28 atoms, 3×3×3 k-mesh, bands at 6 k-points): 41 s on 16 vCPUs (AMD EPYC).", "HSE06 single point (28 atoms, 2×2×2 k-mesh): 13 s on 16 vCPUs (AMD EPYC).", "HSE06+SOC single point (28 atoms, 2×2×2 k-mesh): 2.0 min on 16 vCPUs (AMD EPYC).", "Together these used 46 vCPU-minutes."]}}